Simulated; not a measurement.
{"title": "In(CH₃)₃(g) → In(CH₃)₂* + CH₃*, at the two atoms of one dimer (bare As and bare As) on InAs(001)-β2(2×4)", "sort": "dissociative adsorption", "process": "epitaxy on InAs from the vapour, or its doping, pretreatment or contamination", "equation": "In(CH₃)₃(g) → In(CH₃)₂* + CH₃*", "surface": "InAs(001)-β2(2×4): two As dimers on top and one in a trench. It is clean. The site is the two atoms of one dimer (As and As), which are bare. That dimer is a top one. In the equation, * marks a group on the surface.", "molecules": ["trimethylindium"], "series": [{"series": "dissociative adsorption, as the crystal changes (reaction: In(CH₃)₃(g) → In(CH₃)₂* + CH₃*; face: (001)-β2(2×4); cover of the other sites: none; at the two atoms of one dimer (bare As and bare As))", "what_changes": "the crystal", "here": "InAs"}, {"series": "dissociative adsorption, as the face changes (reaction: In(CH₃)₃(g) → In(CH₃)₂* + CH₃*; crystal: InAs; cover of the other sites: none)", "what_changes": "the face", "here": "(001)-β2(2×4), at the two atoms of one dimer (bare As and bare As)"}, {"series": "dissociative adsorption, as the reaction changes (crystal: InAs; face: (001)-β2(2×4); cover of the other sites: none; at the two atoms of one dimer (bare As and bare As))", "what_changes": "the reaction", "here": "In(CH₃)₃(g) → In(CH₃)₂* + CH₃*"}, {"series": "dissociative adsorption, as the site changes (reaction: In(CH₃)₃(g) → In(CH₃)₂* + CH₃*; crystal: InAs; face: (001)-β2(2×4); cover of the other sites: none)", "what_changes": "the site", "here": "at the two atoms of one dimer (bare As and bare As)"}], "method": {"slab": "The slab has 7 atomic layers, and was built at the bulk's r²SCAN+rVV10 lattice constants. Its lowest two layers are held, as is the underside's ending of H on three dangling bonds in four. The top's reconstruction and cover were chosen, and weren't tested against others. For this record DFT relaxed all but the 56 held atoms of the slab's 124 (In₄₄As₅₆H₂₄), in a periodic cell of 17.20 by 17.20 Å at 90° (2.96 nm²) that is 27.5 Å high.", "dft": "Plane-wave PAW DFT in our DFT code, with a cutoff of 510 eV (around which the plane waves fade out), the single k-point (0.25, 0.25), Gaussian smearing of 0.02 eV and a dipole correction. Each gas is one molecule in a box, at the same cutoff. Structures were converged on r²SCAN+rVV10's own forces, to 0.03 eV/Å unless a doubt says otherwise, by our optimiser, in which a learned potential only chooses the next point. Each energy is then a single point with a search for lower electronic states, magnetic ones included. The values in HSE06-D3(BJ), rev-vdW-DF2 and RPBE are such single points on r²SCAN+rVV10's structures, and not those methods' own minima or saddles. RPBE has no dispersion term, so can put a state that dispersion binds, as it does a large adsorbed molecule, far too high.", "search": "Paths were searched with the potential PET-MAD (PET-MAD-S 1.6, learned from r²SCAN without spin), with D3(BJ) added. From 2 choices of reacting atoms it relaxed 112 poses with the bonds half made, tried to climb from 16 of them to saddles, and drove the bonds from 10 other starts, and found 9 paths, repeats included. 5 of the lowest paths were then tried in DFT. The record gives one that runs downhill from the gas if there is one, and otherwise the lowest, preferring those without side reactions. Each saddle has a negative curvature in DFT, and was followed down on both sides. A lower path, or another reaction altogether, may exist. Any barrier between the gas and the path's start wasn't searched for in DFT.", "zero_point_terms": "They are harmonic, from the vibrations of 19 atoms at and around the reacting bonds, with all the others held. Each is for r²SCAN+rVV10's own states, and needn't suit a method whose value is between others.", "warnings": "The optimiser's points go through the program's interface for dynamics, which can warn of a trajectory's energy whenever the search jumps to an unrelated structure. A real change of electronic state at a given structure shows against its single point, and is then listed as a doubt."}, "known_errors": ["This sort of step missed our check against measurements. Against 3 measured activation energies of hydrides' and HCl's sticking on Si(001) and Ge(001), with zero-point terms added and the lowest of our mechanisms for each, r²SCAN+rVV10 was off by 0.33 eV on average (98% of their mean size), and too low in each. On the same structures the error was 0.26 eV (77%) in HSE06-D3(BJ), 0.21 eV (62%) in rev-vdW-DF2, 0.19 eV (57%) in RPBE. An apparent activation energy of sticking is only a rough measure of the saddle's energy from the gas.", "In 94 random steps of this kind, a second search with two to four times the tries found a path more than 0.1 eV lower, or one with no barrier, in 6, where barriers averaged 1.0 eV. Six slower ones hadn't ended, and neither search can find a mechanism that wasn't among its routes.", "On our structures, mostly of non-metals, VASP's single points repeated 133 of r²SCAN+rVV10's barriers to 0.008 eV on average (1% of their mean size), and 159 reaction energies to 0.012 eV (1%). A finer k-mesh moved such values by under 0.01 eV on average (under 1%), and by 0.17 eV at most.", "Energies are electronic ones, extrapolated to no smearing, with no zero-point, thermal or entropy terms and no spin–orbit coupling. They hold for this slab and coverage, and the slab's size wasn't varied for this case."], "doubts": ["Some of these results are doubtful; see the notes after them."], "reacting_bonds": {"site_and_mechanism": "In(CH₃)₂ goes to a surface As atom and CH₃ to the other", "bonds_to_form": ["In125–As4", "C126–As6"], "bonds_to_break": ["In125–C126"], "bonds_free_to_break_or_stay": ["As4–As6"]}, "outcome": "One saddle was found on the path.", "values": [{"quantity": "barrier", "definition": "The energy of the saddle less that of the path's start.", "eV": {"r²SCAN+rVV10": 1.06, "HSE06-D3(BJ)": 1.15, "rev-vdW-DF2": 1.01, "RPBE": 1.08}, "agreement": "The slab's 3 methods with dispersion span 0.14 eV, or 13% of r²SCAN+rVV10's value.", "zero_point_term_to_add_eV": {"r²SCAN+rVV10": 0.01}}, {"quantity": "saddle's energy from the gas", "definition": "The energy of the saddle less that of the reactants apart. It's negative where the saddle lies below the gas's level.", "eV": {"r²SCAN+rVV10": 0.29, "HSE06-D3(BJ)": 0.24, "rev-vdW-DF2": 0.39, "RPBE": 1.21}, "agreement": "The slab's 3 methods with dispersion agree on the sign, and span 0.15 eV, or 52% of r²SCAN+rVV10's value. RPBE, without dispersion, has the same sign as r²SCAN+rVV10.", "zero_point_term_to_add_eV": {"r²SCAN+rVV10": 0.03}}, {"quantity": "reverse barrier", "definition": "The energy of the saddle less that of the path's end.", "eV": {"r²SCAN+rVV10": 1.93, "HSE06-D3(BJ)": 2.08, "rev-vdW-DF2": 1.72, "RPBE": 1.78}, "agreement": "The slab's 3 methods with dispersion span 0.36 eV, or 19% of r²SCAN+rVV10's value.", "zero_point_term_to_add_eV": {"r²SCAN+rVV10": -0.04}}, {"quantity": "largest rise", "definition": "Each method's own largest rise from one state to a later one, between the reactants and the products, among the states that it calculated. In r²SCAN+rVV10 it's from the path's start to the saddle.", "eV": {"r²SCAN+rVV10": 1.06, "HSE06-D3(BJ)": 1.15, "rev-vdW-DF2": 1.01, "RPBE": 1.21}, "agreement": "The slab's 3 methods with dispersion span 0.14 eV, or 13% of r²SCAN+rVV10's value.", "zero_point_term_to_add_eV": {"r²SCAN+rVV10": 0.01}}, {"quantity": "adsorption energy", "definition": "The energy of the path's start less that of the reactants apart. It's negative where the gas binds, before it reacts. Only places near the reacting sites were searched.", "eV": {"r²SCAN+rVV10": -0.78, "HSE06-D3(BJ)": -0.91, "rev-vdW-DF2": -0.62, "RPBE": 0.14}, "agreement": "The slab's 3 methods with dispersion agree on the sign, and span 0.29 eV, or 37% of r²SCAN+rVV10's value. RPBE, without dispersion, has the opposite sign to r²SCAN+rVV10.", "zero_point_term_to_add_eV": {"r²SCAN+rVV10": 0.02}}, {"quantity": "reaction energy", "definition": "The energy of the path's end less that of the reactants apart. It's negative where the step releases energy. The product is the minimum in which this path ends, and may not be the lowest.", "eV": {"r²SCAN+rVV10": -1.64, "HSE06-D3(BJ)": -1.84, "rev-vdW-DF2": -1.33, "RPBE": -0.57}, "agreement": "The slab's 3 methods with dispersion agree on the sign, and span 0.51 eV, or 31% of r²SCAN+rVV10's value. RPBE, without dispersion, has the same sign as r²SCAN+rVV10.", "zero_point_term_to_add_eV": {"r²SCAN+rVV10": 0.08}}], "rate_constants": {"about": "log₁₀ of rates in s⁻¹ over one saddle at one site, by harmonic transition-state theory. Each takes its method's energies, and r²SCAN+rVV10's quantum vibrations of the atoms that the zero-point terms cover, with those under 50 cm⁻¹ raised to that. The spread is that of the methods with dispersion. It isn't the whole error, since tunnelling, other paths, anharmonic motion and the other atoms' entropy are left out. None is given where a barrier is too low for the theory, or from a molecule that the method binds by under 3kT. They haven't been checked against measurements, and aren't rates of growth or etching.", "tables": [{"of": "From the gas over the saddle. It's for a free site and an ideal gas at 1 Torr, and holds while adsorbed molecules mostly desorb again. None is given where they would mostly fill the site.", "rates": [{"celsius": 400, "log10_per_second": {"r²SCAN+rVV10": -2.2, "HSE06-D3(BJ)": -1.8, "rev-vdW-DF2": -3.0, "RPBE": -9.2}, "spread_in_decades": 1.2}, {"celsius": 550, "log10_per_second": {"r²SCAN+rVV10": -1.7, "HSE06-D3(BJ)": -1.3, "rev-vdW-DF2": -2.3, "RPBE": -7.3}, "spread_in_decades": 1.0}, {"celsius": 700, "log10_per_second": {"r²SCAN+rVV10": -1.2, "HSE06-D3(BJ)": -1.0, "rev-vdW-DF2": -1.8, "RPBE": -6.0}, "spread_in_decades": 0.8}]}, {"of": "From the path's start over the saddle. The molecule can desorb instead, so this doesn't rank gases by how readily they react.", "rates": [{"celsius": 400, "log10_per_second": {"r²SCAN+rVV10": 4.4, "HSE06-D3(BJ)": 3.8, "rev-vdW-DF2": 4.8, "RPBE": null}, "spread_in_decades": 1.0}, {"celsius": 550, "log10_per_second": {"r²SCAN+rVV10": 5.9, "HSE06-D3(BJ)": 5.4, "rev-vdW-DF2": 6.2, "RPBE": null}, "spread_in_decades": 0.8}, {"celsius": 700, "log10_per_second": {"r²SCAN+rVV10": 6.9, "HSE06-D3(BJ)": 6.5, "rev-vdW-DF2": 7.2, "RPBE": null}, "spread_in_decades": 0.7}]}, {"of": "Backwards from the path's end over the saddle.", "rates": [{"celsius": 400, "log10_per_second": {"r²SCAN+rVV10": -1.5, "HSE06-D3(BJ)": -2.7, "rev-vdW-DF2": 0.0, "RPBE": -0.5}, "spread_in_decades": 2.7}, {"celsius": 550, "log10_per_second": {"r²SCAN+rVV10": 1.1, "HSE06-D3(BJ)": 0.1, "rev-vdW-DF2": 2.3, "RPBE": 2.0}, "spread_in_decades": 2.2}, {"celsius": 700, "log10_per_second": {"r²SCAN+rVV10": 2.9, "HSE06-D3(BJ)": 2.1, "rev-vdW-DF2": 3.9, "RPBE": 3.6}, "spread_in_decades": 1.8}]}]}, "states": {"about": "All of these are r²SCAN+rVV10's, unless a key names another method. An atom's number is its place in the cell, and a bonded neighbour is any atom within about 1.3 times the sum of the covalent radii, which at a saddle can be a mere contact. Energies count from the surface before the step, with any arriving gas far away. An imaginary wavenumber is from DFT's curvature along a direction that the optimiser's model gave, so its size is a lower limit. Bader's charges are left out where their basins were doubtful, and on a slab with covalent bonds between like atoms, where their signs can mislead. Löwdin's are on another scale, and are too positive by the electrons that their orbitals miss, as their mean shows. A slab's gap and edges are those of the whole thin slab at its k-points, surface states and underside included, so they aren't the material's own. Those points omit Γ, so they can overstate even the slab's gap, and serve only to compare states. Where a molecule has no bound empty level, its LUMO is a state of its box. The dipole is the whole cell's, and is positive where its positive end is on top.", "in_order": [{"state": "the surface before the step", "is": "a minimum", "lengths_Å": {"As4–As6": 2.48}, "bonded_neighbours_Å": {"As4": "As6 2.48, In14 2.59, In13 2.71", "As6": "As4 2.48, In17 2.59, In16 2.72"}, "loewdin_charges_e": {"As4": -0.12, "As6": -0.12, "mean of all atoms": 0.03}, "gap_eV": {"r²SCAN+rVV10": 1.1, "HSE06-D3(BJ)": 1.47}, "band_edges_from_the_vacuum_eV": {"r²SCAN+rVV10": {"highest_filled": -5.26, "lowest_empty": -4.15}, "HSE06-D3(BJ)": {"highest_filled": -5.45, "lowest_empty": -3.98}}, "dipole_e_Å": -0.65}, {"state": "the arriving gas", "is": "a molecule of InC₃H₉", "lengths_Å": {"In125–C126": 2.17}, "bonded_neighbours_Å": {"In125": "C134 2.17, C130 2.17, C126 2.17", "C126": "H128 1.09, H129 1.09, H127 1.09, In125 2.17"}, "loewdin_charges_e": {"In125": 1.01, "C126": -0.81, "mean of all atoms": 0.03}, "homo_lumo_gap_eV": {"r²SCAN+rVV10": 4.76, "HSE06-D3(BJ)": 5.4}}, {"state": "the path's start", "is": "a minimum", "energy_eV": -0.78, "lengths_Å": {"In125–As4": 4.7, "C126–As6": 3.66, "In125–C126": 2.21, "As4–As6": 2.47}, "bonded_neighbours_Å": {"As4": "As6 2.47, In14 2.59, In13 2.72", "As6": "As4 2.47, In17 2.58, In16 2.71, In125 2.90", "In125": "C134 2.17, C130 2.18, C126 2.21, As6 2.90", "C126": "H127 1.09, H129 1.09, H128 1.10, In125 2.21"}, "loewdin_charges_e": {"As4": -0.11, "As6": -0.09, "In125": 0.82, "C126": -0.77, "mean of all atoms": 0.03}, "gap_eV": {"r²SCAN+rVV10": 1.1, "HSE06-D3(BJ)": 1.46}, "dipole_e_Å": -0.81, "other_bonds_since_the_reactants": "As6–In125 formed"}, {"state": "the saddle", "is": "a saddle", "energy_eV": 0.29, "lengths_Å": {"In125–As4": 4.39, "C126–As6": 2.36, "In125–C126": 2.62, "As4–As6": 2.96}, "angles_deg": {"C126–In125–As4": 94, "As6–As4–In125": 35, "In125–C126–As6": 63, "As4–As6–C126": 167}, "imaginary_wavenumber_per_cm": 162, "bonded_neighbours_Å": {"As4": "In14 2.51, In13 2.61, As6 2.96", "As6": "C126 2.36, In17 2.60, In125 2.61, In16 2.70, As4 2.96", "In125": "C134 2.14, C130 2.14, C126 2.62, As6 2.61", "C126": "H128 1.09, H129 1.09, H127 1.10, As6 2.36, In125 2.62"}, "loewdin_charges_e": {"As4": -0.34, "As6": 0.0, "In125": 0.89, "C126": -0.69, "mean of all atoms": 0.03}, "gap_eV": {"r²SCAN+rVV10": 0.79, "HSE06-D3(BJ)": 1.1}, "dipole_e_Å": -0.02, "other_bonds_since_the_reactants": "As6–In125 formed"}, {"state": "the path's end", "is": "a minimum", "energy_eV": -1.64, "lengths_Å": {"In125–As4": 2.68, "C126–As6": 1.98, "In125–C126": 4.04, "As4–As6": 4.45}, "bonded_neighbours_Å": {"As4": "In14 2.53, In13 2.63, In125 2.68", "As6": "C126 1.98, In17 2.57, In16 2.66, In125 2.79", "In125": "C134 2.17, C130 2.18, As4 2.68, As6 2.79", "C126": "H127 1.09, H129 1.09, H128 1.09, As6 1.98"}, "loewdin_charges_e": {"As4": -0.3, "As6": 0.08, "In125": 0.65, "C126": -0.59, "mean of all atoms": 0.03}, "gap_eV": {"r²SCAN+rVV10": 1.16, "HSE06-D3(BJ)": 1.53}, "dipole_e_Å": -0.5, "other_bonds_since_the_reactants": "As6–In125 formed"}]}, "structures": {"about": "Positions in Å of the reacting groups and the atoms that hold them, with the vacuum along +z. The slab is periodic in its plane, so two bonded atoms may be printed a cell apart. The minima and saddles are r²SCAN+rVV10's.", "the path's start": "As4 8.64 7.32 16.25; As6 8.61 9.79 16.13; In13 6.54 6.68 14.65; In14 10.20 6.61 14.30; In16 6.50 10.52 14.60; In17 10.25 10.61 14.31; In125 8.19 11.43 18.47; C126 7.01 12.87 17.28; H127 6.90 13.80 17.83; H128 7.57 13.08 16.36; H129 6.01 12.49 17.02; C130 10.26 12.08 18.71; H131 10.34 12.83 19.49; H132 10.91 11.24 18.96; H133 10.61 12.52 17.77; C134 7.16 9.97 19.71; H135 7.76 9.07 19.80; H136 6.99 10.37 20.71; H137 6.20 9.72 19.27", "the saddle": "As4 8.63 7.25 16.29; As6 8.56 10.20 16.14; In13 6.59 6.63 14.78; In14 10.14 6.50 14.44; In16 6.39 10.54 14.57; In17 10.35 10.59 14.29; In125 9.01 10.97 18.59; C126 8.43 12.52 16.55; H127 9.14 13.08 17.18; H128 8.61 12.84 15.53; H129 7.40 12.78 16.84; C130 11.12 11.24 18.84; H131 11.34 11.87 19.70; H132 11.59 10.27 18.98; H133 11.52 11.70 17.94; C134 7.13 11.01 19.61; H135 6.77 9.99 19.73; H136 7.22 11.48 20.59; H137 6.42 11.57 19.00", "the path's end": "As4 8.58 6.04 16.36; As6 8.55 10.49 16.16; In13 6.55 6.59 14.78; In14 10.17 6.45 14.43; In16 6.40 10.62 14.60; In17 10.28 10.74 14.29; In125 8.96 8.27 17.81; C126 8.56 12.23 17.11; H127 9.48 12.33 17.67; H128 8.46 13.04 16.39; H129 7.71 12.24 17.79; C130 11.11 8.48 18.14; H131 11.33 9.32 18.81; H132 11.51 7.57 18.59; H133 11.62 8.65 17.19; C134 7.33 8.55 19.21; H135 7.30 7.71 19.91; H136 7.46 9.47 19.78; H137 6.38 8.59 18.67"}, "notes_on_the_results": {"doubts": ["One of the potential's lowest adsorbed complexes reacted as DFT relaxed it, by this step or another, so there may be a way with no barrier, or a deeper well before the saddle."]}, "run_times": ["relaxations with the learned potential PET-MAD and D3(BJ) (124 atoms): 26 s on 8 vCPUs (AMD EPYC).", "search for the step's paths with the learned potential PET-MAD and D3(BJ) (137 atoms): 2,054 s on 16 vCPUs (AMD EPYC).", "r²SCAN+rVV10 relaxation in our DFT code, with the learned potential PET-MAD choosing the steps, 4 runs (124 to 137 atoms): 107 to 1,043 s each on 16 vCPUs (AMD EPYC, Intel Xeon).", "r²SCAN+rVV10 single point in our DFT code, with a search for lower electronic states, 7 runs (124 to 137 atoms): 218 to 614 s each on 16 vCPUs (AMD EPYC, Intel Xeon).", "r²SCAN+rVV10 relaxation of a molecule in our DFT code, with the learned potential PET-MAD choosing the steps (13 atoms): 17 s on 8 vCPUs (AMD EPYC).", "r²SCAN+rVV10 single point of a molecule in our DFT code, with a search for lower electronic states (13 atoms): 26 s on 8 vCPUs (AMD EPYC).", "r²SCAN+rVV10 search for saddles and their ends in our DFT code, with the learned potential PET-MAD choosing the steps (137 atoms): 5,578 s on 16 vCPUs (Intel Xeon).", "rev-vdW-DF2 single point of a molecule in our DFT code, with a search for lower electronic states (13 atoms): 21 s on 8 vCPUs (AMD EPYC).", "RPBE single point of a molecule in our DFT code, with a search for lower electronic states (13 atoms): 12 s on 8 vCPUs (AMD EPYC).", "HSE06-D3(BJ) single point of a molecule in our DFT code, with a search for lower electronic states (13 atoms): 28 s on 8 vCPUs (AMD EPYC).", "rev-vdW-DF2 single point in our DFT code, with a search for lower electronic states (124 atoms): 139 s on 16 vCPUs (AMD EPYC).", "RPBE single point in our DFT code, with a search for lower electronic states (124 atoms): 146 s on 16 vCPUs (AMD EPYC).", "HSE06-D3(BJ) single point in our DFT code, with a search for lower electronic states (124 atoms): 46 s on one H200.", "rev-vdW-DF2 single points on 3 structures in our DFT code, with a search for lower electronic states (137 atoms): 1,995 s on 16 vCPUs (Intel Xeon).", "RPBE single points on 3 structures in our DFT code, with a search for lower electronic states (137 atoms): 2,423 s on 16 vCPUs (Intel Xeon).", "HSE06-D3(BJ) single points on 3 structures in our DFT code, with a search for lower electronic states (137 atoms): 158 s on one H100.", "r²SCAN+rVV10 force constants by finite differences in our DFT code, 4 runs (124 to 137 atoms): 924 to 7,313 s each on 16 vCPUs (AMD EPYC, AMD EPYC 9755, Intel Xeon).", "r²SCAN+rVV10 force constants by finite differences in our DFT code (13 atoms): 400 s on 8 vCPUs (AMD EPYC)."]}